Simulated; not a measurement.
{"property": "capture of carriers at a defect's level", "host": "monoclinic HfO₂", "formula": "HfO2", "space_group": "P2_1/c", "defect": "Ba on a site of Hf next to F on a site of O", "symbol": "Ba_Hf–F_O", "level": "(0/-1)", "lies_on": "site 2 of O's 2 kinds (3 Hf at a mean 2.08 Å in the crystal)", "series": ["Capture at the levels of Ba_Hf–F_O in monoclinic HfO₂", "Capture at the (0/-1) level of Ba_Hf in monoclinic HfO₂, alone and with a neighbouring defect", "Capture at the (0/-1) level of F_O in monoclinic HfO₂, alone and with a neighbouring defect"], "method": "Every value is calculated by DFT, and not measured, in our plane-wave PAW DFT code. Each is under its method's name: the screened hybrid HSE06; DD-r²SCAN, which is r²SCAN with a share of 1/ε∞ = 0.22 of unscreened exact exchange; the middle-range hybrid HISS; or plain r²SCAN, whose gap is too narrow. The cell has 144 sites, on r²SCAN's lattice, with one mean-value k-point and smooth cutoffs centred on 510 eV (HSE06 and HISS) and 570 eV (DD-r²SCAN and r²SCAN). Each charge's start came from a search of many sites, shapes and spins in r²SCAN and HSE06, on an earlier build. HSE06 relaxed those starts. To find two states that a downhill path joins, one charge's structure is then given the other charge and relaxed. Each method relaxed both states at those spins, and followed each along the line through the minima, with closed shells kept unpolarised. Lower electronic states were searched for at both minima's structures, and not at the other points. The points take a looser SCF tolerance than the default, which moved a test's energy by under 0.2 meV. Where the carrier leaves its orbital on the defect, the difference of the two curves is extended as a straight line. Levels have Kumagai and Oba's correction (Phys. Rev. B 89, 195205), and count from that method's own band edges. The ions beyond the cell are added, as a second vibration that a point charge displaces, to the relaxation energies, Huang–Rhys factors, light, barriers and cross-sections. Cross-sections follow Alkauskas, Yan and Van de Walle (Phys. Rev. B 90, 075202), on each method's anharmonic curves. All take HSE06's electron–phonon coupling with the bands within 26 meV of the edge, uncorrected for the cell's charge, and a point charge's Sommerfeld factor at HSE06's harmonic mean mass. That analysis is by our own code. There is no spin–orbit coupling, dispersion term, vibrational entropy or narrowing of the gap by vibrations.", "lab_check": {"result": "This kind missed most of the marks that were set before it was compared with measurements. Only its levels passed. The figures are HSE06's, mostly for Si, Ge and GaN, and no gate oxide or silicon nitride was checked.", "levels": "Passed in HSE06 and DD-r²SCAN, and missed in the other two. 55 of 57 were found, and missed by 0.13 eV on average (10% of the gap), and by up to 0.67. DD-r²SCAN's missed by 0.13, HISS's by 0.18 and r²SCAN's by 0.28. Differences within a host missed by 0.14 eV, which is 90% of their mean size, though those over 0.2 eV had the right sign in 93% of pairs. The only three in oxides (Ga₂O₃ and ZnO) were all about 0.4 eV too shallow (34 to 71% of their depth). HSE06's gaps of GaN and AlN are 8% too narrow, and the other hybrids' 5 to 16% too wide. Oxides' gaps may be further off.", "relaxation_energies": "Missed. 20 were too large by 0.17 eV on average (53% of the measured mean), as an offset and not a factor, and the other hybrids' were larger still. In GaN about 0.07 eV of that comes from how the measured ones are defined. Changes within a host were good to 28%, and those over 0.1 eV had the right sign in 96% of pairs. Ten phonon energies were 37% too low, largely as they leave out the ions beyond the cell.", "light": "Missed. All 16 energies were too low, by 0.45 eV on average (17%; DD-r²SCAN's missed by 12% and HISS's by 11%) and by up to 1.3 in ZnO, though changes over 0.2 eV within a host all had the right sign. Ten widths in GaN were within 11% on average, but their order was unreliable.", "cross_sections": "Missed badly. 30 of 44 got a value. The 16 that release under three times their relaxation energy were off by a median factor of 10, and by up to 10⁵. The other 14 were off by a median factor of about 6,000, and by up to 10¹⁰ or more, nearly all too low, as were all 7 at attractive centres.", "barriers": "Missed. The cross-sections' own had a value for only 11, which missed by 0.02 eV on average, or as much as their size. Of the 16 classical barriers on the curves, 8 were under 0.1 eV, and the rest were 0.12 to 2.3 eV. So a high barrier or a small cross-section here doesn't show that the real capture is slow."}, "known_error": "A random sample, of 69 levels of 25 defects, was repeated in HSE06 in a cell about twice as large, at one k-point. In gaps over 2 eV the levels moved by 0.3% of the gap on average, the relaxation energies by 1.5% of their mean and the barriers by 5% of theirs. In narrower gaps those were 1.3%, 7% and 27%, the last mostly in a few cases. Cross-sections typically moved under twofold, but at worst by over 10⁵ (in Ge). By the later, fuller set of those repeats, about one in nine distances between the minima, and one in seven Huang–Rhys factors, moved by 10% or more. Searching 26 crossings in all coordinates changed their barriers by about 20% of their mean, and lowered 5 by over 0.1 eV. In a small cell, VASP's HSE06 repeated 172 sums of the two relaxation energies to 0.3% of their mean in the wider gaps, and to 0.5% in the narrower. In one more it ended in another electronic state, and was 55% higher. A barrier that rests on an extended curve is rough. Searching 61 defects again, with three times the random moves, found a lower state at 7 of their 183 stable charges (4%).", "definitions": "Q is the mass-weighted distance along the straight line from the higher charge's minimum (x = 0) to the lower's (x = 1). A charge's relaxation energy is its energy at the other's structure above its own minimum. Its phonon energy is from the cell's curvature along Q about that minimum, and its Huang–Rhys factor counts the phonons in its relaxation. A barrier on the curves is the least classical energy at which the two states meet, with the carrier at its band's edge. Tunnelling or a crossing off the line can make a real activation energy far lower, and a repulsive centre's field adds to it. Marcus's is (released − λ)²/4λ, for the mean relaxation energy λ, where the two are within twofold. A capture is inverted if it releases more than the final charge's relaxation energy. Light's energies are vertical ones, between the level and that band's edge. They're given where they lie in the gap and both charges keep the carrier on the defect, and don't show that it glows. A width is at half height, for a Gaussian. It takes one vibration along the line for all those in the cell, and so is narrower than they would give wherever soft and stiff ones both take part. A cross-section is for direct capture by many phonons alone, into one final structure, and is the coefficient over √(3kT/m), with the density-of-states mass. It leaves out capture through excited or hydrogen-like states, other vibrations, Auger capture and light, so a real one can be far larger. The carrier is taken to be in its band, though many oxides trap holes by themselves. A host's atom between the sites, with an empty site beside it, has sometimes just swung aside by about 1 Å, with its bonds whole. A small v is a vacancy.", "notes_with_values_in_HSE06_unless_they_name_another_method": ["In this host HSE06 traps a hole with no defect, about 0.11 eV from its band's edge. So a defect binds one only by as much as its level is deeper than that.", "Some of these results are doubtful; see the notes after them."], "band_gap_eV": {"HSE06": 5.72, "DD-r²SCAN": 6.58, "HISS": 6.58, "r²SCAN": 4.59}, "level_above_valence_band_eV": {"HSE06": 1.36, "DD-r²SCAN": 1.83, "HISS": 1.82, "r²SCAN": 0.71}, "distance_between_the_minima_u½Å": {"HSE06": 4.9, "DD-r²SCAN": 5.13, "HISS": 4.95, "r²SCAN": 4.91}, "longest_move_of_an_atom_Å": {"HSE06": 0.29, "DD-r²SCAN": 0.32, "HISS": 0.3, "r²SCAN": 0.29}, "part_of_each_relaxation_energy_from_ions_beyond_the_cell_eV": 0.28, "states": [{"charge": 0, "net_spin_μB": 1, "structure_in_HSE06": "One Ba lies 0.39 Å from a 7-fold site of Hf, with 7 O at 2.37 to 3.27 Å and 1 F at 2.39 Å. One F lies 0.32 Å from a 3-fold site of O, with 2 Hf at 2.06 to 2.20 Å, 1 Ba at 2.39 Å and 3 O at 2.40 to 2.67 Å. Those two atoms are 2.39 Å apart. Of the host's other atoms, these have drawn together: O–Hf from 3.57 to 2.89 Å.", "relaxation_is_a_rough_one_from_an_extended_curve_in": "r²SCAN", "relaxation_energy_eV": {"HSE06": 1.2, "DD-r²SCAN": 1.31, "HISS": 1.39, "r²SCAN": 0.91}, "phonon_energy_meV": {"HSE06": 20, "DD-r²SCAN": 20, "HISS": 21, "r²SCAN": 17}, "Huang_Rhys_factor": {"HSE06": 49.0, "DD-r²SCAN": 55.0, "HISS": 55.0, "r²SCAN": 39.0}}, {"charge": -1, "net_spin_μB": 0, "structure_in_HSE06": "One Ba lies on a 7-fold site of Hf, with 6 O at 2.33 to 2.57 Å and 1 F at 2.40 Å. One F lies 0.30 Å from a 3-fold site of O, with 2 Hf at 2.06 to 2.19 Å, 2 O at 2.39 to 2.57 Å and 1 Ba at 2.40 Å. Those two atoms are 2.40 Å apart.", "relaxation_energy_eV": {"HSE06": 1.63, "DD-r²SCAN": 1.7, "HISS": 1.79, "r²SCAN": 1.44}, "phonon_energy_meV": {"HSE06": 22, "DD-r²SCAN": 22, "HISS": 23, "r²SCAN": 21}, "Huang_Rhys_factor": {"HSE06": 65.0, "DD-r²SCAN": 69.0, "HISS": 70.0, "r²SCAN": 59.0}}], "electron_capture": {"reaction": "Ba_Hf–F_O(0) + e⁻ → Ba_Hf–F_O(-1)", "centre": "neutral", "energy_released_eV": {"HSE06": 4.36, "DD-r²SCAN": 4.75, "HISS": 4.76, "r²SCAN": 3.87}, "Marcus's_barrier_eV": {"HSE06": 1.54, "DD-r²SCAN": 1.75, "HISS": 1.59, "r²SCAN": 1.55}, "emitted_light_eV": {"HSE06": 2.73, "DD-r²SCAN": 3.05, "HISS": 2.97, "r²SCAN": 2.43}, "its_width_at_0_K_eV": {"HSE06": 0.55, "DD-r²SCAN": 0.55, "HISS": 0.58, "r²SCAN": 0.52}, "absorbed_light_that_frees_the_carrier_eV": {"HSE06": 5.56, "DD-r²SCAN": 6.06, "HISS": 6.14}, "direct_multiphonon_cross_section_at_300_K_cm²": {"HSE06": "under 1e-24", "DD-r²SCAN": "under 1e-24", "HISS": "under 1e-24", "r²SCAN": "under 1e-24"}, "in_HSE06": {"coupling_eV_per_u½Å": 0.013, "coupling_taken_at": "Ba_Hf–F_O(-1)", "Sommerfeld_factor_at_300_K": 1.0}}, "hole_capture": {"reaction": "Ba_Hf–F_O(-1) + h⁺ → Ba_Hf–F_O(0)", "centre": "attractive", "energy_released_eV": {"HSE06": 1.36, "DD-r²SCAN": 1.83, "HISS": 1.82, "r²SCAN": 0.71}, "barrier_rests_on_an_extended_curve_in": "HSE06, DD-r²SCAN, HISS and r²SCAN", "barrier_on_the_curves_eV": {"HSE06": 0.01, "DD-r²SCAN": 0.09, "HISS": 0.05, "r²SCAN": 0.01}, "Marcus's_barrier_eV": {"HSE06": 0.0, "DD-r²SCAN": 0.02, "HISS": 0.01, "r²SCAN": 0.05}, "emitted_light_eV": {"HSE06": 0.16, "DD-r²SCAN": 0.52, "HISS": 0.43}, "absorbed_light_that_frees_the_carrier_eV": {"HSE06": 2.99, "DD-r²SCAN": 3.53, "HISS": 3.6, "r²SCAN": 2.16}, "doubts_on_the_cross_section": "A value over 1.4e-14 cm² passes what s-wave scattering allows at 300 K, so it only shows that the capture is very fast.", "direct_multiphonon_cross_section_at_300_K_cm²": {"HSE06": 5.9e-14, "DD-r²SCAN": 8.5e-15, "HISS": 1.8e-14, "r²SCAN": 4.9e-14}, "its_range_among_the_hybrids_in_decades": 0.8, "in_HSE06": {"coupling_eV_per_u½Å": 0.0069, "coupling_taken_at": "Ba_Hf–F_O(0)", "Sommerfeld_factor_at_300_K": 15.0, "coefficient_at_300_K_cm³_per_s": 3.9e-07, "cross_section_cm²": {"150 K": 1.2e-13, "450 K": 3.8e-14}, "its_activation_energy_near_300_K_eV": -0.03}}, "agreement_between_methods": {"the_level_lies": {"in the gap's lower half": "HSE06, DD-r²SCAN, HISS and r²SCAN"}, "the_lower_barrier_on_the_curves_is": {"the hole's": "HSE06, DD-r²SCAN, HISS and r²SCAN"}, "the_electron's_capture_is": {"inverted": "HSE06, DD-r²SCAN, HISS and r²SCAN"}, "the_hole's_capture_is": {"inverted": "HSE06, DD-r²SCAN and HISS", "not inverted": "r²SCAN"}, "range_of_λ_among_the_hybrids_as_percent_of_its_mean": 12}, "atoms_in_HSE06": {"orbital_that_takes_the_carrier": "By Löwdin's projections at x = 0.5 and one k-point, which can make like atoms differ, it has 40% on O3 (mostly p) and 38% on O12 (mostly p), and 7% on the half of the atoms that is furthest from the defect.", "bonds_and_near_distances_that_change_most_Å_from_0_to_-1": ["O3–O12 2.04 → 2.35", "Hf3–O12 2.715 → 2.421", "O10–Ba1 3.266 → 3.498", "O3–Hf4 2.889 → 3.026", "O13–Hf3 2.077 → 2.210", "Ba1–O11 3.475 → 3.592", "Hf5–O12 2.129 → 2.032"], "columns": "atom | place at x = 0, in Å from the defect's middle | move to x = 1, in Å | moments at x = 0 and 1, in μB | Bader charges likewise", "nearest_atoms": ["Ba1 | -0.47 -1.06 0.29 | -0.18 0.07 0.03 | 0.04 0.00 | 1.59 1.56", "F1 | 0.47 1.06 -0.29 | 0.01 -0.02 -0.02 | 0.00 0.00 | -0.81 -0.81", "Hf1 | 2.32 1.92 -0.03 | 0.01 -0.02 -0.01 | 0.00 0.00 | 2.77 2.77", "Hf2 | -0.32 1.45 -2.31 | 0.00 -0.01 0.00 | 0.00 0.00 | 2.78 2.77", "O1 | -1.59 -2.47 -1.25 | -0.01 -0.01 -0.02 | 0.00 0.00 | -1.39 -1.39", "O2 | 1.48 2.47 -1.95 | 0.00 -0.01 -0.01 | 0.00 0.00 | -1.36 -1.37", "O3 | 1.74 -1.90 0.82 | -0.23 0.13 -0.12 | 0.42 0.00 | -1.10 -1.35", "O4 | -1.98 -2.51 1.65 | -0.05 -0.02 0.03 | 0.00 0.00 | -1.39 -1.39", "O5 | 0.14 -0.10 2.53 | 0.00 0.01 0.00 | 0.00 0.00 | -1.34 -1.34", "O6 | 1.05 3.35 0.66 | 0.01 -0.01 0.00 | 0.00 0.00 | -1.35 -1.36", "O7 | -1.86 0.35 -1.38 | -0.04 0.03 -0.04 | 0.00 0.00 | -1.39 -1.40", "O8 | -2.36 0.39 1.47 | -0.07 0.05 0.04 | 0.00 0.00 | -1.40 -1.40", "O9 | -1.35 2.94 -1.04 | 0.00 0.00 0.00 | 0.00 0.00 | -1.41 -1.41", "O10 | 1.34 -2.66 -1.90 | 0.06 -0.05 -0.03 | 0.00 0.00 | -1.38 -1.37", "O11 | 0.39 -4.37 -0.30 | 0.03 0.01 0.02 | 0.00 0.00 | -1.37 -1.38", "Hf3 | 2.21 -3.56 -0.21 | 0.02 0.15 0.15 | 0.00 0.00 | 2.75 2.75", "Hf4 | 4.36 -0.77 0.38 | 0.01 -0.05 0.03 | 0.00 0.00 | 2.78 2.78", "O12 | 3.53 -2.22 1.75 | 0.04 -0.14 -0.09 | 0.47 0.00 | -1.08 -1.39", "O13 | 3.30 -4.96 -1.29 | -0.01 0.02 0.03 | 0.00 0.00 | -1.41 -1.41", "Hf5 | 3.99 -3.85 3.04 | 0.01 0.03 -0.03 | 0.01 0.00 | 2.76 2.76"]}, "curves_in_HSE06": {"columns": "x | Q in u½Å | the cell's energy in eV above its own minimum, of Ba_Hf–F_O(0) | of Ba_Hf–F_O(-1). Brackets mark a point that the curve leaves out, as one charge's electrons are changing their state there or before it, and a dash one that wasn't obtained.", "points": ["-1.40 | -6.85 | 2.610 | (7.580)", "-1.05 | -5.13 | 1.414 | 5.660", "-0.71 | -3.46 | 0.616 | 3.930", "-0.36 | -1.77 | 0.155 | 2.501", "0.00 | 0.00 | 0.000 | 1.346", "0.25 | 1.22 | 0.068 | 0.758", "0.50 | 2.45 | 0.261 | 0.339", "0.75 | 3.67 | 0.556 | 0.085", "1.00 | 4.90 | 0.912 | 0.000", "1.32 | 6.47 | (1.247) | 0.144", "1.65 | 8.09 | – | 0.608", "1.98 | 9.71 | – | 1.411", "2.32 | 11.36 | – | 2.614"]}, "host_crystal": {"primitive_cell_Å": ["5.1136 0.0000 -0.0068", "0.0000 5.1816 0.0000", "-0.8647 0.0000 5.2237"], "supercell_matrix": [[-1, 2, -1], [1, 2, 1], [2, -1, -1]], "nearest_image_Å": 12.4, "means_over_directions_in_r²SCAN": {"optical_permittivity": 4.55, "static_permittivity": 17.6, "mean_longitudinal_optical_phonon_meV": 83}, "masses_of_one_band_and_valley_in_HSE06": {"electron": {"density_of_states": 1.6, "harmonic_mean": 1.3}, "hole": {"density_of_states": 3.1, "harmonic_mean": 2.7}}}, "notes_on_the_results": {"notes_with_values_in_HSE06_unless_they_name_another_method": ["Ba_Hf–F_O(0) is never the lowest charge (a negative U), by at least 0.04 eV: +1 and -1 are equal at 1.40 eV from the valence band's edge."]}, "run_times": ["HSE06 relaxation and search for lower electronic states in our DFT code, 3 runs (144 atoms): 29 to 34 s each on one H100.", "HSE06 in our DFT code: both charges' relaxations, the points of both curves, and the searches for lower electronic states (144 atoms): 214 s on one H100.", "HSE06 relaxation of the perfect supercell, and band edges in the primitive cell, in our DFT code (144 atoms): 19 s on one H200.", "HSE06 electron–phonon couplings with the band edges in our DFT code (144 atoms): 162 s on one H100.", "DD-r²SCAN in our DFT code: both charges' relaxations, the points of both curves, and the searches for lower electronic states (144 atoms): 334 s on one H100.", "DD-r²SCAN relaxation of the perfect supercell, and band edges in the primitive cell, in our DFT code (144 atoms): 26 s on one H200.", "HISS in our DFT code: both charges' relaxations, the points of both curves, and the searches for lower electronic states (144 atoms): 307 s on one H100.", "HISS relaxation of the perfect supercell, and band edges in the primitive cell, in our DFT code (144 atoms): 49 s on one H200.", "r²SCAN in our DFT code: both charges' relaxations, the points of both curves, and the searches for lower electronic states (144 atoms): 1,287 s on 32 vCPUs (AMD EPYC 9755).", "r²SCAN relaxation of the perfect supercell, and band edges in the primitive cell, in our DFT code (144 atoms): 21 s on 32 vCPUs (AMD EPYC)."]}